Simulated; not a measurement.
{"formula": "Ba3Ga2Te6", "space_group": "C2/c", "property": "spin–orbit splittings at the band edges", "method": {"name": "r²SCAN with spin–orbit coupling", "program": "dft", "known_error": "In our tests on 11 semiconductors with no atom heavier than tellurium, r²SCAN's split-off energies were typically 5% under the measured ones (in Carrier and Wei, arXiv:cond-mat/0403409), while its gaps are usually too narrow, and its spin splittings have had only one test against measurement (Sakano et al., arXiv:1205.3005)."}, "notes": ["The bands, and so the gap, were made self-consistent with spin–orbit coupling, with no atom moved.", "The crystal has an inversion, which with time reversal keeps every level twofold, so no band's spins are split.", "The remaining notes are on the crystal's structure and ground state.", "The gap in r²SCAN+rVV10 is typically 20 to 30% too narrow, by our tests.", "With spin–orbit coupling a gap in r²SCAN+rVV10 is usually too narrow, so it needn't be nearer the real one than the gap without."], "caution": "Some of these results are doubtful; see the notes after them.", "structure": {"cell": {"a": 10.099, "b": 15.789, "c": 10.092, "beta": 90.97}, "sites": [["Ba", "4e", 0, 0.0381, 0.25], ["Ba", "8f", 0.0861, 0.3575, 0.0148], ["Ga", "8f", 0.1837, 0.1581, 0.5633], ["Te", "8f", 0.0705, 0.137, 0.9544], ["Te", "8f", 0.1757, 0.4603, 0.3265], ["Te", "8f", 0.22, 0.3072, 0.6776]], "relaxed_in": "r²SCAN+rVV10", "starting_structure": "a guess, made by putting other elements into another crystal's structure, and relaxing or resizing it with learned potentials"}, "values": {"r²SCAN_gap_without_the_coupling_eV": 1.46, "r²SCAN_gap_with_the_coupling_eV": 1.31, "valence_top_at": "Γ", "conduction_bottom_at": "Γ", "valence_spin_splitting_meV": 0, "valence_spin_splitting_coefficient_α_eV_Å": 0, "conduction_spin_splitting_meV": 0, "conduction_spin_splitting_coefficient_α_eV_Å": 0}, "ground_state": {"method": "r²SCAN+rVV10", "program": "dft", "energy_above_hull_meV_per_atom": 37, "magnetic_order": "none"}, "notes_on_the_results": {"notes": ["Without the coupling, the valence edge at Γ has three levels within 375 meV. With it, the second pair of levels there lies 267 meV lower than the first, and the third 540 meV lower. The closest fit to one threefold level has a split-off energy of 321 meV. That doesn't count as a value, since levels so far apart may be unrelated, and fit by chance.", "Without the coupling, the conduction edge isn't a threefold level that lies clear of the other bands, so it gets no split-off energy.", "The remaining notes are on the crystal's structure and ground state.", "The ground state's band edges weren't searched for again with spin–orbit coupling, so its gap with that may be too wide."]}, "run_times": {"this_property": ["r²SCAN single point (22 atoms, 18 k-points): 19 s on 4 vCPUs (AMD EPYC).", "r²SCAN single point (22 atoms, 48 k-points): 13 s on 16 vCPUs (AMD EPYC).", "r²SCAN single point with band energies, 2 runs (22 atoms, 18 k-points): 11 s (bands at 5 k-points) and 13 s (bands at 24 k-points) on 16 vCPUs (AMD EPYC).", "r²SCAN+SOC single point with band energies (22 atoms, 18 k-points, with a search for the band edges over many further k-points): 34 s on 16 vCPUs (AMD EPYC).", "Together these used 20 vCPU-minutes."]}}